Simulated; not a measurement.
{"formula": "MnAl2Si", "space_group": "P6_3/mmc", "property": "surface energy and work function", "of": {"face": "(1 0 -1 1)", "terminations": ["AlSi, with Mn at 0.52 Å beneath it as cut", "Al, with Al at 0.56 Å beneath it as cut"]}, "method": {"name": "r²SCAN on a slab", "program": "dft", "known_error": "In our r²SCAN tests on four faces of Fe and Ni, work functions were 0.25 to 1.0 eV too low, and Fe's mean surface energy matched measurement; other magnets' are untested."}, "notes": ["The surface stress is rough: in our test on one face of a metal, it went from 0.8 to 1.9 N/m with the mesh and the thickness.", "The moments are sizes, for each element's outermost atoms, however deep those lie. Each is within a sphere whose radius is about 0.4 of its atom's shortest bond, so a change in that bond at the face changes the value by that alone.", "The cut breaks 20.3 Al–Si (2.65 to 2.68 Å), 17.4 Mn–Al (2.62 to 2.67 Å), 8.7 Al–Al (2.63 to 2.70 Å) and 5.8 Mn–Si (2.30 Å) bonds per nm², for the two new faces together.", "The slab's two sides differ, so its energy and stress are their means, and any pair of numbers is in the order of the terminations.", "The slab is bare and stoichiometric. A learned potential (PET-OMat) chose its cut and starting positions, from which r²SCAN relaxed it, with its middle held. A reconstruction may have been missed, and no other thickness was tried.", "The remaining notes are on the crystal's structure and ground state.", "r²SCAN can give a metal moments that are too large, or that the real one lacks, and can choose the wrong order."], "caution": "Some of these results are doubtful; see the notes after them.", "structure": {"cell": {"a": 3.983, "c": 7.944}, "sites": [["Mn", "2c", "1/3", "2/3", 0.25], ["Al", "4f", "1/3", "2/3", 0.5798], ["Si", "2b", 0, 0, 0.25]], "relaxed_in": "r²SCAN", "starting_structure": "a calculated one from the Alexandria database", "slab": {"atoms": 64, "thickness_A": 12.7, "surface_cell": {"a": 7.94, "b": 8.9, "gamma": 76.9}}}, "values": {"mean_surface_energy_J_per_m2": 1.56, "work_function_eV": [4.32, 3.89], "mean_tensile_surface_stress_averaged_over_directions_N_per_m": 1.1, "outer_atoms_move_out_from_slab_middle_A": [{"Si": -0.14, "Al": 0.07}, {"Al": -0.12}], "moment_within_spheres_of_topmost_atoms_μB": [{"Mn": 3.4}, {"Mn": 2.43}], "their_moment_within_spheres_in_the_crystal_μB": [{"Mn": 0.8}, {"Mn": 0.8}]}, "ground_state": {"method": "r²SCAN", "program": "dft", "energy_above_hull_meV_per_atom": 58, "magnetic_order": "antiferromagnetic"}, "notes_on_the_results": {"notes": ["The slab was started in the crystal's magnetic order, and no other was tried, but the spins of some Mn atoms near a face turned over.", "Another cut of this face gives 1.62 J/m².", "Another cut of this face, which the learned potential puts about as low or lower, wasn't calculated to the end or failed a check.", "The remaining notes are on the crystal's structure and ground state.", "In its magnetic order, a distortion strains the crystal by up to 0.6%, which is averaged out in the structure that is given."]}, "run_times": {"this_property": ["The learned potential PET-OMat, first guess at the structure, which DFT may not use (16 atoms): 14 s on 4 vCPUs (AMD EPYC).", "The learned potential PET-OMat, screening and relaxations of candidate slabs, 4 runs: from 48 s (at most 96 atoms, 1 face) to 2.7 min (at most 96 atoms, 10 faces) on 16 vCPUs, summing to 6.6 min.", "r²SCAN relaxation in a fixed cell, 4 runs (spin-polarised, cell with vacuum): from 38 s (32 atoms, 54 k-points, 5 steps) to 6.7 min (64 atoms, 25 k-points, 6 steps) on 16 vCPUs (AMD EPYC), summing to 15 min.", "r²SCAN single point, 4 runs (spin-polarised, cell with vacuum): from 42 s (32 atoms, 112 k-points) to 7.6 min (64 atoms, 49 k-points) on 16 vCPUs (AMD EPYC), summing to 15 min.", "r²SCAN single point, 2 runs (16 atoms, spin-polarised): 93 s (980 k-points) and 95 s (1,008 k-points) on 4 vCPUs (AMD EPYC).", "r²SCAN single point, 2 runs (spin-polarised): 61 s (16 atoms, 1,029 k-points) and 65 s (32 atoms, 98 k-points, cell with vacuum) on 16 vCPUs (AMD EPYC).", "r²SCAN relaxation in a fixed cell (32 atoms, 45 k-points, spin-polarised, cell with vacuum, 5 steps): 60 s on 16 vCPUs (AMD EPYC).", "Together these used 11 vCPU-hours.", "These runs were for 5 cuts of its faces together."]}}